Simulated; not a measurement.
{"formula": "WSe2", "space_group": "P6_3/mmc", "property": "point defect", "of": {"defect": "F on Se's site"}, "method": {"name": "DD-RSH-CAM supercell at one k-point, with the atoms relaxed from where r²SCAN+rVV10 left them after a search in PBEsol, and corrected for its size, with r²SCAN+rVV10's changes of energy in a larger supercell of 114 atoms", "program": "VASP 6.6.1, with our DFT code for the band gap and the permittivities, and pydefect 0.10.1 for the correction", "known_error": "Seventeen donors' levels were 0.19 eV from measured ones on average, but the six deeper than 0.1 eV were 0.4 off and the worst 1.7; those tests had no larger supercell and no relaxation in the hybrid."}, "notes": ["Charges from +1 to −1 were calculated, in a supercell of 54 atoms whose images lie 9.9 Å apart. There, at one mean-value k-point, away from Γ, VASP relaxed eight defect structures with PBEsol, and then, with r²SCAN+rVV10, the best at each charge that the defect held. A relaxation stops, often at its first step in the second functional, once it is predicted to gain under 4 meV more in the first or 8 meV in the second, and that gain is counted. One that runs out of steps may have up to 50 meV left. The size correction (after Kumagai and Oba) uses a static permittivity of 6.4 to 14.6 by axis.", "Only the nearest neighbours are listed, so longer bonds may be left out.", "The remaining notes are on the crystal's structure and ground state.", "The gap in r²SCAN+rVV10 is typically 20 to 30% too narrow, by our tests."], "caution": "Some of these results are doubtful; see the notes after them.", "values": {"host_band_gap_eV": 1.52, "stable_charges": [1, 0, -1], "transition_levels": [{"charges": "+1/0", "above_valence_band_eV": 0.71, "below_conduction_band_eV": 0.81}, {"charges": "0/-1", "above_valence_band_eV": 1.44, "below_conduction_band_eV": 0.08}], "capture_of_a_carrier": {"charge_before": 1, "captures": "electron", "zero_phonon_line_eV": 0.81, "relaxation_energy_eV": 0.52, "mean_phonon_energy_meV": 19, "huang_rhys_factor": 27.0, "classical_barrier_to_nonradiative_capture_eV": 0.04, "emission_peak_if_radiative_eV": null, "emission_width_at_300_K_eV": null}}, "structure": {"cell": {"a": 3.3, "c": 13.149}, "sites": [["W", "2c", "1/3", "2/3", 0.25], ["Se", "4f", "1/3", "2/3", 0.6233]], "relaxed_in": "r²SCAN+rVV10", "starting_structure": "a measured one from the Crystallography Open Database"}, "ground_state": {"method": "r²SCAN+rVV10", "program": "our DFT code", "energy_above_hull_meV_per_atom": 0, "magnetic_order": "none"}, "notes_on_the_results": {"notes": ["VASP then relaxed the perfect cell and four of the defect's structures in DD-RSH-CAM, on the same lattice but without dispersion forces. The perfect cell's atoms moved by up to 0.03 Å, which gained 0.22 eV, and the defect's structures were given the same moves beforehand. The valence-band top is the perfect cell's highest level, moved by r²SCAN's step from its k-point to the true top. The gap of 1.52 eV is DD-RSH-CAM's by our DFT code on r²SCAN's structure, plus the 0.02 eV by which relaxing widened it at the cell's k-point. These values leave out spin–orbit coupling, which narrows the ground state's gap by 0.08 eV. DD-RSH-CAM's share of exact exchange falls from 100% at short range to 8% at long range, which is the inverse of the crystal's electronic permittivity, and is half way between at 0.4 Å. Where a band edge is made of d levels whose shell isn't full, DD-RSH-CAM's gap can be far too wide: by 1 to 3 eV in the monoxides from MnO to NiO (Liu et al., 2020, J. Phys.: Condens. Matter 32, 015502). In our tests it is 0.7 eV too wide in TiO₂, whose shell is empty, and in LiCoO₂, whose cobalt has no moment, it is 6.5 eV where HSE06 gives 4.2.", "With r²SCAN+rVV10, VASP also relaxed the states that are stable or nearly so in a larger supercell, of 114 atoms whose images lie 14.4 Å apart, and corrected them likewise. That changed their energies by −0.09 eV at +1, +0.02 eV at 0 and −0.11 eV at −1. DD-RSH-CAM wasn't run in that cell, and its energies at those charges are given the same changes. A still larger cell might move a level by up to as much again, either way.", "As the Fermi level rises through the gap, the defect's charge goes from +1 to 0, then −1. (+1/0) lies 0.71 eV above the valence-band top and 0.81 eV below the conduction-band bottom. (0/−1) lies 1.44 eV above the valence-band top and 0.08 eV below the conduction-band bottom.", "Counting from the valence-band top, the study from r²SCAN+rVV10's energies, in HSE06's gap of 1.5 eV, has (+1/0) at 0.82 eV; (0/−1) at 1.33 eV. That puts (+1/0) 0.68 eV and (0/−1) 0.17 eV below HSE06's conduction-band bottom.", "At a charge of +1, it has 3 W at 2.22 Å, where Se had 3 W at 2.51 Å, and lies 0.5 Å off the site. At a charge of 0, with one unpaired electron and 79% of the atoms' spin on one W, it has 2 W at 2.14 Å, where Se had 3 W at 2.51 Å, and lies 0.5 Å off the site. At a charge of −1, it has 2 W at 2.15 Å, where Se had 3 W at 2.51 Å, and lies 0.6 Å off the site.", "The defect's own relaxation in DD-RSH-CAM gained 0.00 eV at +1, 0.01 eV at 0 and 0.06 eV at −1.", "At a charge of +1 the defect can capture an electron from the conduction-band bottom, which frees 0.81 eV. The atoms then move, by 3.8 amu^½ Å in mass-weighted distance, and give 0.52 eV to phonons, so the emission peaks at 0.29 eV. By the forces that set off that motion, the phonons' mean energy is 19 meV, and so the Huang–Rhys factor is 27. That makes the band 0.24 eV wide at half its height in the cold, and 0.40 eV at 300 K. The two states' parabolas cross 0.04 eV up, which is the classical barrier to capture without light. Any error in DD-RSH-CAM's gap passes into these energies. Stiff modes rule the phonons' mean energy, so the Huang–Rhys factor is a lower bound. By these energies so much of what the capture frees goes to phonons that it would hardly give light, so its peak and width are only for information. This hybrid's light wasn't checked against measurement.", "The level (0/−1) lies so near the conduction-band bottom that the charge −1 may not be stable."]}, "run_times": {"this_property": ["Our DFT code, r²SCAN DFPT permittivity and Born charges with their ground state (6 atoms, 128 k-points, 128-point k-mesh for the density and further k-points of its own for the field's response): 41 s on 4 vCPUs (Intel Xeon).", "Our DFT code, RPA@r²SCAN dielectric matrix at one q-point with its ground state (6 atoms, 9 k-points, 1,113 empty bands, 150 eV screening cutoff): 21 s on 16 vCPUs (Intel Xeon).", "Our DFT code, DD-RSH-CAM single point (6 atoms, 128 k-points): 33 s on 16 vCPUs (Intel Xeon).", "Our DFT code, DD-RSH-CAM's screened stand-in single point with band energies (6 atoms, 128 k-points, bands at 3 k-points): 23 s on 16 vCPUs (AMD EPYC).", "Our DFT code, r²SCAN single point, 2 runs (6 atoms): 4 s (363 k-points) and 6 s (98 k-points) on 4 vCPUs.", "Our DFT code, r²SCAN single point with band energies, 3 runs (6 atoms): from 4 s (98 k-points, bands at 27 k-points) to 15 s (243 k-points, bands at 4 k-points) on 4 vCPUs, summing to 28 s.", "Our DFT code, HSE06 single point with band energies (6 atoms, 128 k-points, bands at 3 k-points): 21 s on 16 vCPUs (AMD EPYC).", "Our DFT code, r²SCAN DFPT Γ-point phonons, permittivity and Born charges with their ground state (6 atoms, 128 k-points, 128-point k-mesh for the density and further k-points of its own for the field's response): 44 s on 4 vCPUs (AMD EPYC 9R45).", "pydefect, finite-size charge corrections, 16 runs: 2 to 3 s each on 4 vCPUs, summing to 37 s.", "Its runs, timed or not, include those on the perfect crystal, and the semilocal search for the defect's structures."]}}